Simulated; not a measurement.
{"series": "Binding of L, with a charge of 0, to give Rh(III) with 1 × L, at a net charge of +3", "what_changes": "the ligand L", "about": "These values are gathered from the members' own records, and the series may have further members that aren't given here. A pair of members is compared in the methods that have both. The methods disagree on it if two put it in opposite orders, each by more than any stated margin, and it's otherwise too close to tell if one is within that margin. Signs are counted likewise. A percentage is null where the mean size is within the margin. Agreement between methods doesn't show that they're right.", "quantities": [{"quantity": "log₁₀ K of binding, with 12 outer waters", "methods_and_checks": ["Single points in def2-TZVPD and SMD water, with any CCSD(T) in a local approximation (DLPNO) and near its basis limit, on B3LYP-D4's structures and vibrations of the lowest forms that a learned potential proposed, at 25 °C. Any CCSD(T) has ωB97M-V's outer waters. All methods share their arrangements, which scatter by about 6 kJ/mol a solute, so small differences between members may be chance. Against 553 binding constants that were measured, or follow from measured constants, ωB97M-V's values with 12 outer waters were 2.5 powers of ten off on average (50% of their mean size), with a mean error of +1.8. The other methods' average misses were: PBE0-D3(BJ) 3.3, r²SCAN-D4 2.9, CCSD(T) 2.5 (on 131). Between like-charged cases that differ only in the ion or the ligand, the 2741 changes were off by 67% of their measured mean size, and 92% of the 1754 of a power of ten or more had the right sign. Within one oxidation state, the 2708 changes were off by 67% of their measured mean size, and 92% of the 1736 of a power of ten or more had the right sign. The check of ωB97M-V, whose marks were 2 powers of ten, 50% and 85%, was missed."], "members": [{"member": "1,2,4-triazole, as C₂H₃N₃", "note": "[Rh(H₂O)₆]³⁺ + C₂H₃N₃ ⇌ [Rh(C₂H₃N₃)(H₂O)₅]³⁺ + H₂O.", "ωB97M-V": 10.0, "PBE0-D3(BJ)": 10.1, "r²SCAN-D4": 10.4, "CCSD(T)": 11.2}, {"member": "ammonia, as NH₃", "note": "[Rh(H₂O)₆]³⁺ + NH₃ ⇌ [Rh(NH₃)(H₂O)₅]³⁺ + H₂O.", "ωB97M-V": 12.0, "PBE0-D3(BJ)": 12.9, "r²SCAN-D4": 11.7, "CCSD(T)": 13.2}, {"member": "benzotriazole, as C₆H₅N₃", "note": "[Rh(H₂O)₆]³⁺ + C₆H₅N₃ ⇌ [Rh(C₆H₅N₃)(H₂O)₅]³⁺ + H₂O.", "ωB97M-V": 7.4, "PBE0-D3(BJ)": 8.1, "r²SCAN-D4": 7.8}, {"member": "ethanolamine, as C₂H₇NO", "note": "[Rh(H₂O)₆]³⁺ + C₂H₇NO ⇌ [Rh(C₂H₇NO)(H₂O)₄]³⁺ + 2 H₂O. Its record lists a doubt.", "ωB97M-V": 13.8, "PBE0-D3(BJ)": 15.1, "r²SCAN-D4": 13.9, "CCSD(T)": 16.3}, {"member": "ethylenediamine, as C₂H₈N₂", "note": "[Rh(H₂O)₆]³⁺ + C₂H₈N₂ ⇌ [Rh(C₂H₈N₂)(H₂O)₄]³⁺ + 2 H₂O. Its record lists a doubt.", "ωB97M-V": 26.3, "PBE0-D3(BJ)": 28.7, "r²SCAN-D4": 26.4, "CCSD(T)": 29.9}, {"member": "hydroxylamine, as NH₂OH", "note": "[Rh(H₂O)₆]³⁺ + NH₂OH ⇌ [Rh(NH₂OH)(H₂O)₅]³⁺ + H₂O.", "ωB97M-V": 8.8, "PBE0-D3(BJ)": 11.3, "r²SCAN-D4": 11.1, "CCSD(T)": 10.0}, {"member": "imidazole, as C₃H₄N₂", "note": "[Rh(H₂O)₆]³⁺ + C₃H₄N₂ ⇌ [Rh(C₃H₄N₂)(H₂O)₅]³⁺ + H₂O.", "ωB97M-V": 11.8, "PBE0-D3(BJ)": 12.3, "r²SCAN-D4": 12.1, "CCSD(T)": 13.3}, {"member": "pyrazole, as C₃H₄N₂", "note": "[Rh(H₂O)₆]³⁺ + C₃H₄N₂ ⇌ [Rh(C₃H₄N₂)(H₂O)₅]³⁺ + H₂O.", "ωB97M-V": 11.0, "PBE0-D3(BJ)": 11.3, "r²SCAN-D4": 11.1, "CCSD(T)": 12.1}], "agreement": {"margin": 0.5, "all methods": {"on_each_member's_sign": {"agree": 8, "disagree": 0}, "on_each_pair's_order": {"agree": 25, "disagree": 1, "too_close_to_tell": 2}}, "PBE0-D3(BJ) against ωB97M-V": {"on_each_member's_sign": {"agree": 8, "disagree": 0}, "on_each_pair's_order": {"agree": 25, "disagree": 1, "too_close_to_tell": 2}, "mean_difference": 1.09, "mean_absolute_difference_as_percent_of_the_mean_size": 8.6, "mean_absolute_difference_in_changes_between_members_as_percent_of_their_mean_size": 18.2}, "r²SCAN-D4 against ωB97M-V": {"on_each_member's_sign": {"agree": 8, "disagree": 0}, "on_each_pair's_order": {"agree": 25, "disagree": 1, "too_close_to_tell": 2}, "mean_difference": 0.425, "mean_absolute_difference_as_percent_of_the_mean_size": 4.0, "mean_absolute_difference_in_changes_between_members_as_percent_of_their_mean_size": 12.7}, "CCSD(T) against ωB97M-V": {"on_each_member's_sign": {"agree": 7, "disagree": 0}, "on_each_pair's_order": {"agree": 20, "disagree": 0, "too_close_to_tell": 1}, "mean_difference": 1.76, "mean_absolute_difference_as_percent_of_the_mean_size": 13.1, "mean_absolute_difference_in_changes_between_members_as_percent_of_their_mean_size": 17.0}}}, {"quantity": "log₁₀ K of binding, with no outer waters", "methods_and_checks": ["Single points in def2-TZVPD and SMD water, with any CCSD(T) in a local approximation (DLPNO) and near its basis limit, on B3LYP-D4's structures and vibrations of the lowest forms that a learned potential proposed, at 25 °C. Each species' form was chosen by ωB97M-V, allowing for outer waters, and so needn't be its lowest without them, or in another method. Against 553 binding constants that were measured, or follow from measured constants, ωB97M-V's values with no outer waters were 9.3 powers of ten off on average (185% of their mean size), with a mean error of +9.3. The other methods' average misses were: PBE0-D3(BJ) 10.0, r²SCAN-D4 10.1, LC-ωPBE-D3(BJ) 10.4, CCSD(T) 9.1 (on 188). Between like-charged cases that differ only in the ion or the ligand, the 2741 changes were off by 121% of their measured mean size, and 93% of the 1754 of a power of ten or more had the right sign. Within one oxidation state, the 2708 changes were off by 120% of their measured mean size, and 93% of the 1736 of a power of ten or more had the right sign. The check of ωB97M-V, whose marks were 2 powers of ten, 50% and 85%, was missed."], "members": [{"member": "1,2,4-triazole, as C₂H₃N₃", "note": "[Rh(H₂O)₆]³⁺ + C₂H₃N₃ ⇌ [Rh(C₂H₃N₃)(H₂O)₅]³⁺ + H₂O.", "ωB97M-V": 10.2, "PBE0-D3(BJ)": 11.6, "r²SCAN-D4": 11.2, "LC-ωPBE-D3(BJ)": 11.9, "CCSD(T)": 11.4}, {"member": "ammonia, as NH₃", "note": "[Rh(H₂O)₆]³⁺ + NH₃ ⇌ [Rh(NH₃)(H₂O)₅]³⁺ + H₂O.", "ωB97M-V": 14.2, "PBE0-D3(BJ)": 15.5, "r²SCAN-D4": 14.7, "LC-ωPBE-D3(BJ)": 15.4, "CCSD(T)": 15.4}, {"member": "benzotriazole, as C₆H₅N₃", "note": "[Rh(H₂O)₆]³⁺ + C₆H₅N₃ ⇌ [Rh(C₆H₅N₃)(H₂O)₅]³⁺ + H₂O.", "ωB97M-V": 7.0, "PBE0-D3(BJ)": 8.6, "r²SCAN-D4": 8.4, "LC-ωPBE-D3(BJ)": 8.8}, {"member": "ethanolamine, as C₂H₇NO", "note": "[Rh(H₂O)₆]³⁺ + C₂H₇NO ⇌ [Rh(C₂H₇NO)(H₂O)₄]³⁺ + 2 H₂O. Its record lists a doubt.", "ωB97M-V": 18.2, "PBE0-D3(BJ)": 19.3, "r²SCAN-D4": 18.8, "LC-ωPBE-D3(BJ)": 19.8, "CCSD(T)": 20.7}, {"member": "ethylenediamine, as C₂H₈N₂", "note": "[Rh(H₂O)₆]³⁺ + C₂H₈N₂ ⇌ [Rh(C₂H₈N₂)(H₂O)₄]³⁺ + 2 H₂O. Its record lists a doubt.", "ωB97M-V": 32.8, "PBE0-D3(BJ)": 35.1, "r²SCAN-D4": 33.8, "LC-ωPBE-D3(BJ)": 35.6, "CCSD(T)": 36.5}, {"member": "hydroxylamine, as NH₂OH", "note": "[Rh(H₂O)₆]³⁺ + NH₂OH ⇌ [Rh(NH₂OH)(H₂O)₅]³⁺ + H₂O.", "ωB97M-V": 11.9, "PBE0-D3(BJ)": 13.3, "r²SCAN-D4": 13.2, "LC-ωPBE-D3(BJ)": 12.9, "CCSD(T)": 13.1}, {"member": "imidazole, as C₃H₄N₂", "note": "[Rh(H₂O)₆]³⁺ + C₃H₄N₂ ⇌ [Rh(C₃H₄N₂)(H₂O)₅]³⁺ + H₂O.", "ωB97M-V": 13.4, "PBE0-D3(BJ)": 14.4, "r²SCAN-D4": 14.0, "LC-ωPBE-D3(BJ)": 15.1, "CCSD(T)": 14.9}, {"member": "pyrazole, as C₃H₄N₂", "note": "[Rh(H₂O)₆]³⁺ + C₃H₄N₂ ⇌ [Rh(C₃H₄N₂)(H₂O)₅]³⁺ + H₂O.", "ωB97M-V": 9.3, "PBE0-D3(BJ)": 10.5, "r²SCAN-D4": 9.9, "LC-ωPBE-D3(BJ)": 10.9, "CCSD(T)": 10.4}], "agreement": {"margin": 0.5, "all methods": {"on_each_member's_sign": {"agree": 8, "disagree": 0}, "on_each_pair's_order": {"agree": 27, "disagree": 0, "too_close_to_tell": 1}}, "PBE0-D3(BJ) against ωB97M-V": {"on_each_member's_sign": {"agree": 8, "disagree": 0}, "on_each_pair's_order": {"agree": 28, "disagree": 0}, "mean_difference": 1.41, "mean_absolute_difference_as_percent_of_the_mean_size": 9.7, "mean_absolute_difference_in_changes_between_members_as_percent_of_their_mean_size": 5.2}, "r²SCAN-D4 against ωB97M-V": {"on_each_member's_sign": {"agree": 8, "disagree": 0}, "on_each_pair's_order": {"agree": 28, "disagree": 0}, "mean_difference": 0.875, "mean_absolute_difference_as_percent_of_the_mean_size": 6.0, "mean_absolute_difference_in_changes_between_members_as_percent_of_their_mean_size": 4.8}, "LC-ωPBE-D3(BJ) against ωB97M-V": {"on_each_member's_sign": {"agree": 8, "disagree": 0}, "on_each_pair's_order": {"agree": 27, "disagree": 0, "too_close_to_tell": 1}, "mean_difference": 1.68, "mean_absolute_difference_as_percent_of_the_mean_size": 11.5, "mean_absolute_difference_in_changes_between_members_as_percent_of_their_mean_size": 6.7}, "CCSD(T) against ωB97M-V": {"on_each_member's_sign": {"agree": 7, "disagree": 0}, "on_each_pair's_order": {"agree": 20, "disagree": 0, "too_close_to_tell": 1}, "mean_difference": 1.77, "mean_absolute_difference_as_percent_of_the_mean_size": 11.3, "mean_absolute_difference_in_changes_between_members_as_percent_of_their_mean_size": 12.0}}}, {"quantity": "the product's shortest bond from the centre to that ligand, in Å", "methods_and_checks": ["B3LYP-D4 in C-PCM water, with no outer waters. Each species' form was chosen by ωB97M-V, allowing for outer waters, and so needn't be its lowest without them, or in another method."], "members": [{"member": "1,2,4-triazole, as C₂H₃N₃", "note": "In [Rh(C₂H₃N₃)(H₂O)₅]³⁺.", "B3LYP-D4": 1.992}, {"member": "ammonia, as NH₃", "note": "In [Rh(NH₃)(H₂O)₅]³⁺.", "B3LYP-D4": 2.025}, {"member": "benzotriazole, as C₆H₅N₃", "note": "In [Rh(C₆H₅N₃)(H₂O)₅]³⁺.", "B3LYP-D4": 1.998}, {"member": "ethanolamine, as C₂H₇NO", "note": "In [Rh(C₂H₇NO)(H₂O)₄]³⁺.", "B3LYP-D4": 2.028}, {"member": "ethylenediamine, as C₂H₈N₂", "note": "In [Rh(C₂H₈N₂)(H₂O)₄]³⁺.", "B3LYP-D4": 2.031}, {"member": "hydroxylamine, as NH₂OH", "note": "In [Rh(NH₂OH)(H₂O)₅]³⁺.", "B3LYP-D4": 2.021}, {"member": "imidazole, as C₃H₄N₂", "note": "In [Rh(C₃H₄N₂)(H₂O)₅]³⁺.", "B3LYP-D4": 1.993}, {"member": "pyrazole, as C₃H₄N₂", "note": "In [Rh(C₃H₄N₂)(H₂O)₅]³⁺.", "B3LYP-D4": 1.997}]}]}